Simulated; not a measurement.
{"formula": "C32H40Cl4N2Pd", "space_group": "P-1", "property": "effective masses", "method": {"name": "r²SCAN+rVV10 without spin–orbit coupling or phonons, as the bare bands' conductivity masses, averaged over each edge's carriers at 300 K", "program": "The DFT code and BoltzTraP2 26.3.1"}, "notes": ["A carrier's mass is the harmonic mean over directions.", "The distance to the next band is the least at one k-point, among the states within 0.1 eV of the edge.", "A density-of-states mass gives the effective density of states at 300 K, and can lie under the conductivity mass where a band isn't parabolic.", "Values are capped at 50 mₑ. A heavier mass is only rough, and the interpolation's noise can make it far too light.", "Coordinates of k are in the reciprocal axes of the conventional cell.", "The remaining notes are on the crystal's structure and ground state.", "In a crystal of molecules, the gap in r²SCAN+rVV10 was typically 35 to 45% narrower than by G₀W₀ in our tests."], "structure": {"cell": {"a": 8.571, "b": 9.723, "c": 11.038, "alpha": 64.19, "beta": 82.35, "gamma": 65.24}, "sites": [["N", "2i", 0.2993, 0.3351, 0.9168], ["H", "2i", 0.0359, 0.878, 0.6322], ["H", "2i", 0.0464, 0.39, 0.9787], ["H", "2i", 0.064, 0.5118, 0.8051], ["H", "2i", 0.0772, 0.125, 0.1498], ["H", "2i", 0.0982, 0.2982, 0.8624], ["H", "2i", 0.0977, 0.5795, 0.3847], ["H", "2i", 0.1187, 0.1622, 0.5163], ["H", "2i", 0.177, 0.8168, 0.3136], ["H", "2i", 0.1961, 0.3447, 0.613], ["H", "2i", 0.2579, 0.4776, 0.0265], ["H", "2i", 0.2722, 0.583, 0.8506], ["H", "2i", 0.3377, 0.0841, 0.0168], ["H", "2i", 0.3693, 0.8174, 0.4625], ["H", "2i", 0.3867, 0.2057, 0.4448], ["H", "2i", 0.388, 0.1967, 0.8013], ["H", "2i", 0.4628, 0.4252, 0.955], ["H", "2i", 0.481, 0.5765, 0.6847], ["H", "2i", 0.4651, 0.7282, 0.1743], ["H", "2i", 0.5028, 0.206, 0.2265], ["H", "2i", 0.5071, 0.1304, 0.0464], ["Pd", "1a", 0, 0, 0], ["C", "2i", 0.0802, 0.1438, 0.3361], ["C", "2i", 0.113, 0.3881, 0.8883], ["C", "2i", 0.1439, 0.1461, 0.2129], ["C", "2i", 0.167, 0.1662, 0.4194], ["C", "2i", 0.1764, 0.5807, 0.453], ["C", "2i", 0.2232, 0.7145, 0.4121], ["C", "2i", 0.2323, 0.4496, 0.5797], ["C", "2i", 0.2949, 0.1715, 0.1714], ["C", "2i", 0.3181, 0.1902, 0.3792], ["C", "2i", 0.3305, 0.7142, 0.4962], ["C", "2i", 0.3251, 0.4647, 0.9389], ["C", "2i", 0.3387, 0.4493, 0.6654], ["C", "2i", 0.3679, 0.168, 0.0411], ["C", "2i", 0.3823, 0.1922, 0.2563], ["C", "2i", 0.3904, 0.581, 0.6217], ["C", "2i", 0.4017, 0.3042, 0.7996], ["Cl", "2i", 0.1639, 0.0461, 0.8124], ["Cl", "2i", 0.2054, 0.7282, 0.0945]], "relaxed_in": "r²SCAN+rVV10", "starting_structure": "a measured one from the Crystallography Open Database"}, "values": {"electron_mass_mₑ": "over 50", "electron_masses_by_direction_mₑ": {"at 20° from a": "over 50", "at 11° from [1−10]": "over 50", "at 9° from the normal to the ab plane": "over 50"}, "electron_density_of_states_mass_mₑ": 17, "effective_density_of_conduction_states_at_300_K_per_cm3": 1.7e+21, "conduction_bottom_at": "zone-boundary point k = (0.5, 0.5, 0)", "distance_to_the_next_conduction_band_eV": 1.18, "hole_mass_mₑ": "over 50", "hole_masses_by_direction_mₑ": {"at 10° from [1−11]": 25, "at 5° from [11−1]": "over 50", "at 20° from [1−1−1]": "over 50"}, "hole_density_of_states_mass_mₑ": 14, "effective_density_of_valence_states_at_300_K_per_cm3": 1.4e+21, "valence_top_at": "Γ", "distance_to_the_next_valence_band_eV": 0.03}, "ground_state": {"method": "r²SCAN+rVV10", "program": "dft", "energy_above_hull_meV_per_atom": 140, "magnetic_order": "none"}, "notes_on_the_results": {"notes": ["Electrons, whose edge lies at the zone-boundary point k = (0.5, 0.5, 0): 110 mₑ at 20° from a, 300 at 11° from [1−10] and 770 at 9° from the normal to the ab plane, with a harmonic mean of 220. Their density-of-states mass, with all bands and valleys, is 16.6 mₑ. At the edge's own wavevector, the next band lies 1.45 eV higher. Among the states within 0.1 eV of the edge, that vertical distance falls to about 1.18 eV.", "Holes, whose edge lies at Γ: 24.8 mₑ at 10° from [1−11], 95 at 5° from [11−1] and 500 at 20° from [1−1−1], with a harmonic mean of 57. Their density-of-states mass, with all bands and valleys, is 14.3 mₑ. At the edge's own wavevector, the next band lies 0.07 eV lower. Among the states within 0.1 eV of the edge, that vertical distance falls to about 0.03 eV."], "on_the_method": {"known_error": "We have no test on crystals of molecules or on bands as narrow as its electrons' and holes', whose masses depend strongly on the functional, and whose real carriers often hop as small polarons."}}, "run_times": {"this_property": ["r²SCAN+rVV10 single point with band energies, 4 runs (79 atoms, 18 k-points): from 23 s (bands at 47 k-points) to 84 s (bands at 320 k-points) on 16 vCPUs, summing to 3.5 min.", "BoltzTraP2, band interpolation and Boltzmann transport (79 atoms, 5 bands, 49 irreducible k-points): 3 s on 4 vCPUs (AMD EPYC).", "Together these used 56 vCPU-minutes."]}}